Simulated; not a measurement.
{"formula": "Sr2CoRhO5", "space_group": "Cmc2_1", "property": "altermagnetism and spin splitting", "method": {"name": "r²SCAN+U (U = 2.3 eV on Co)", "program": "dft", "known_error": "Its classing of a given order agreed with a second analysis for all 137 antiferromagnets in our tests, so it is as sure as the calculated order and structure."}, "notes": ["The remaining notes are on the crystal's structure and ground state.", "In our tests on oxides, the gap in r²SCAN with a U missed measured ones by 0.5 eV on average, and was about as often too wide as too narrow.", "r²SCAN+U can choose the wrong magnetic order, or give one to a crystal that really has none."], "values": {"is_altermagnet": false, "largest_spin_moment_within_a_sphere_μB": 2.69, "best_other_order_less_best_altermagnet_meV_per_magnetic_atom": -73}, "structure": {"cell": {"a": 3.314, "b": 13.695, "c": 10.189}, "sites": [["Sr", "4a", 0, 0.1104, 0], ["Sr", "4a", 0, 0.1426, 0.3706], ["Co", "4a", 0, 0.4617, 0.2268], ["Rh", "4a", 0, 0.2086, 0.6589], ["O", "4a", 0, 0.0587, 0.6384], ["O", "4a", 0, 0.2847, 0.0341], ["O", "4a", 0, 0.3158, 0.2834], ["O", "4a", 0, 0.3626, 0.6783], ["O", "4a", 0, 0.5027, 0.3919]], "relaxed_in": "r²SCAN+U (U = 2.3 eV on Co)", "starting_structure": "a calculated one from the Alexandria database"}, "ground_state": {"method": "r²SCAN+U", "program": "dft", "energy_above_hull_meV_per_atom": 59, "magnetic_order": "antiferromagnetic"}, "notes_on_the_results": {"notes": ["In the calculated order, spins are opposed in all of the Co–Co pairs at 3.31 Å. The real crystal's pattern can be another.", "It isn't an altermagnet, since a translation takes one spin's atoms to the other's, which makes the two spins' bands the same at every k-point. Of the orders that were searched, the best altermagnet lies 73 meV per Co higher. That compares the best order of each sort on the structure and k-points of the search's rougher runs, and so leaves out what each gains by relaxing."]}}